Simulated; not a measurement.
{"formula": "Sr2Ni5B4", "space_group": "C2/m", "property": "Bader charges", "method": {"name": "r²SCAN, with Bader's analysis of the density", "program": "our DFT code", "known_error": "In our tests on over 100 crystals, our DFT code's and VASP's mean charges of an element differed by 0.01 e in the median, and by about 0.3 e at most, in perchlorates, where our DFT code's match a calculation with all the electrons."}, "notes": ["Sites are numbered by element in the order of the structure's list, and are given only where an element's atoms differ by 0.05 e or more.", "A Bader charge is not an oxidation state: in a salt it's usually smaller, and in an alloy it also counts how the atoms share the space.", "Our own script averages the atoms' charges, and gives any maximum of the density on a bond between two like atoms of a non-metal or metalloid to those atoms.", "Electrons between the atoms, as in an electride, count as an atom's unless the density has a maximum there."], "values": {"mean_charges_e": {"Sr": 1.33, "Ni": -0.16, "B": -0.47}, "charges_of_unlike_sites_e": {"Ni1": -0.37, "Ni2": -0.11, "B1": -0.37, "B2": -0.56}, "mean_basin_volumes_Å3": {"Sr": 16.7, "Ni": 13.8, "B": 9.3}}, "structure": {"cell": {"a": 9.792, "b": 5.078, "c": 6.858, "beta": 125.03}, "sites": [["Sr", "4i", 0.2807, 0, 0.8705], ["Ni", "2a", 0, 0, 0], ["Ni", "8j", 0.0821, 0.2453, 0.3842], ["B", "4i", 0.2199, 0, 0.333], ["B", "4i", 0.4048, 0, 0.3704]], "relaxed_in": "r²SCAN", "starting_structure": "a calculated one from the Alexandria database"}, "ground_state": {"method": "r²SCAN", "program": "our DFT code", "energy_above_hull_meV_per_atom": 84, "magnetic_order": "none"}, "run_times": {"this_property": ["Our DFT code, r²SCAN single point with Bader charges (11 atoms, 600 k-points): 22 s on 16 vCPUs (AMD EPYC)."]}}